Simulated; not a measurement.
{"formula": "CsGdZnTeSe2", "space_group": "Cmcm", "property": "magnetic ordering temperature, exchange couplings and magnons", "method": {"name": "r²SCAN+rVV10 fit to collinear orders' energies, with a classical Monte Carlo", "program": "The DFT code and UppASD 6.0.2", "known_error": "Our tests had too few crystals with such spins to give its error."}, "notes": ["The couplings are from the energies of collinear orders, with the relaxed crystal held. 12 runs were made, in cells of up to 24 atoms. The k-meshes have 12 to 24 points.", "The Curie–Weiss temperature is much rougher than an ordering temperature, and can have the wrong sign where couplings compete.", "A coupling's neighbours are the number of such pairs that an atom of its first site has, on average.", "With the same couplings, quantum spins S would have mean-field and Curie–Weiss temperatures (S + 1)/S times as large as these classical ones.", "The model leaves out the spins' dipolar energy, which matters where they order at a few kelvin.", "The values leave out spin–orbit coupling.", "The remaining notes are on the crystal's structure and ground state.", "The gap in r²SCAN+rVV10 is typically 20 to 30% too narrow, by our tests.", "With spin–orbit coupling a gap in r²SCAN+rVV10 is usually too narrow, so it needn't be nearer the real one than the gap without.", "r²SCAN+rVV10 can choose the wrong magnetic order, or give one to a crystal that really has none."], "caution": "Some of these results are doubtful; see the notes after them.", "structure": {"cell": {"a": 4.238, "b": 16.511, "c": 11.43}, "sites": [["Cs", "4c", 0, 0.238, 0.25], ["Gd", "4a", 0, 0, 0], ["Zn", "4c", 0, 0.5303, 0.25], ["Te", "4c", 0, 0.9279, 0.25], ["Se", "8f", 0, 0.3905, 0.5697]], "relaxed_in": "r²SCAN+rVV10", "starting_structure": "a calculated one from the Open Quantum Materials Database"}, "values": {"neel_temperature_K": 4.2, "mean_field_temperature_K": 10, "curie_weiss_temperature_K": -10, "model_keeps_the_order": true, "magnon_bandwidth_meV": 0.74, "fastest_magnon_speed_km_per_s": 0.43, "mean_spins_with_what_they_induce_μB": {"Gd": 7.0}, "chief_couplings": [{"pair": "Gd–Gd", "distance_Å": 4.24, "neighbours": 2, "spins": "opposed", "J_meV": -0.71}, {"pair": "Gd–Gd", "distance_Å": 5.71, "neighbours": 2, "spins": "opposed", "J_meV": -0.58}]}, "ground_state": {"method": "r²SCAN+rVV10", "program": "dft", "energy_above_hull_meV_per_atom": 18, "magnetic_order": "antiferromagnetic"}, "notes_on_the_results": {"notes": ["They are fitted to E = −Σ J e·e over pairs of unit vectors, so a positive J favours parallel spins. There are 4 couplings, out to 8.5 Å, which take in those of longer bonds. Of the couplings, 2 are too small to tell from none, and taken as none. The fit has no separate term for one bond within that reach, at 8.48 Å, so its coupling is either missing or taken in by others. The model lacks a coupling between spins two steps apart along a row of neighbours, at 8.5 Å, which no order in a merely doubled cell can show. The fit misses the energies by 0.04 meV per spin, where those energies span 2.6 meV per spin. So large a misfit could hide weak couplings that matter, so the results are rough.", "All of one atom's couplings add up to: Gd +2.60 meV. In such a sum each counts as positive where it favours this order. In the model, parallel spins lie 2.6 meV per spin above this order, with the structure held.", "In the model this order is stable against every small turn, so no spiral, canting or other order lies lower. But the coupling that the model lacks, two steps along a row, can turn such an order into a spiral, and usually lowers the ordering temperature. So a spiral isn't ruled out for the crystal.", "In one direction its order has next to no stiffness, since its layers or chains are hardly coupled or since couplings cancel, and a lone layer or chain of such spins never quite orders. So the Monte Carlo's figure is only an estimate: the temperature at which the order spreads across the finite sample that was simulated, or across one of its layers. Whether and where the real crystal orders would depend on its anisotropy and on quantum fluctuations, which are left out.", "The magnons are from linear spin-wave theory without anisotropy. The long waves' speed in the slowest direction couldn't be settled.", "The remaining notes are on the crystal's structure and ground state.", "The ground state's band edges weren't searched for again with spin–orbit coupling, so its gap with that may be too wide."]}, "run_times": {"this_property": ["r²SCAN+rVV10 single point, 10 runs (24 atoms, spin-polarised): from 9 s (12 k-points) to 32 s (15 k-points) on 16 vCPUs, summing to 3.3 min.", "r²SCAN+rVV10 single point, 2 runs (12 atoms, 24 k-points, spin-polarised): 26 to 49 s each on 4 vCPUs (Intel Xeon).", "UppASD, classical Heisenberg Monte Carlo temperature scan with the model's ground state and spin waves (4 spins and 8 couplings per cell, supercells of some thousands of spins): 28 s on 16 vCPUs (Intel Xeon).", "Together these used 65 vCPU-minutes."]}}